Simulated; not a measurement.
{"formula": "Nd2AuP2O", "space_group": "C2/m", "property": "surface energy and work function", "of": {"face": "(2 0 -1)", "termination": "Nd, with P at 0.21 Å beneath it as cut"}, "method": {"name": "r²SCAN on a slab", "program": "our DFT code", "known_error": "In our r²SCAN tests, work functions were 0.2 eV too low on average and up to 0.7 (37 faces of 16 crystals), and five elements' mean surface energies within 21% of measurement; compounds' are untested."}, "notes": ["The surface stress is rough: in our test on one face of a metal, it went from 0.8 to 1.9 N/m with the mesh and the thickness.", "The cut breaks 12.5 Nd–Au (3.27 Å), 6.2 Nd–P (3.22 Å) and 3.1 P–P (2.21 Å) bonds per nm², for the two new faces together.", "The slab is bare and stoichiometric. A learned potential (PET-OMat) chose its cut and starting positions, from which r²SCAN relaxed it. A reconstruction may have been missed, and no other thickness was tried.", "The values leave out spin–orbit coupling.", "The remaining notes are on the crystal's structure and ground state.", "Nd is calculated as trivalent, with its 4f electrons held in the core, so their moment and levels are left out. Its PAW file is pslibrary's, regenerated with an added f projector that was set by agreement with VASP.", "The ground state's values with spin–orbit coupling are our DFT code's without it, plus the changes that VASP finds in r²SCAN, since our DFT code can't add it with our PAW files that hold 4f electrons in the core."], "caution": "The crystal's structure or ground state is in some doubt; see the notes after the results.", "structure": {"cell": {"a": 15.27, "b": 4.225, "c": 9.926, "beta": 130.83}, "sites": [["Nd", "4i", 0.1326, 0, 0.3132], ["Nd", "4i", 0.1751, 0, 0.7327], ["Au", "4i", 0.4133, 0, 0.1266], ["P", "4i", 0.1456, 0, 0.0261], ["P", "4i", 0.4506, 0, 0.5459], ["O", "4i", 0.2792, 0, 0.631]], "relaxed_in": "r²SCAN", "starting_structure": "a measured one from the Crystallography Open Database", "slab": {"atoms": 24, "thickness_A": 15.1, "surface_cell": {"a": 4.22, "b": 7.89, "gamma": 74.5}}}, "values": {"surface_energy_J_per_m2": 0.94, "work_function_eV": 4.39, "tensile_surface_stress_averaged_over_directions_N_per_m": 2.1, "outer_atoms_move_out_from_slab_middle_A": {"Nd": -0.09}}, "ground_state": {"method": "r²SCAN", "program": "our DFT code", "energy_above_hull_meV_per_atom": 0, "magnetic_order_without_4f_moments": "none"}, "notes_on_the_results": {"notes": ["Another cut of this face gives 1.07 J/m², as the mean of its two sides.", "The remaining notes are on the crystal's structure and ground state.", "The ground state's bands, in r²SCAN, touch or overlap only slightly, and that functional can close a real gap."]}, "run_times": {"this_property": ["The learned potential PET-OMat, first guess at the structure, which DFT may not use (12 atoms): 11 s on 4 vCPUs (AMD EPYC).", "The learned potential PET-OMat, screening and relaxations of candidate slabs, 3 runs (at most 112 atoms): from 38 s (1 face) to 4.8 min (14 faces) on 16 vCPUs (AMD EPYC), summing to 6.7 min.", "Our DFT code, r²SCAN relaxation in a fixed cell, 4 runs (cell with vacuum): from 42 s (24 atoms, 45 k-points, 7 steps) to 77 s (60 atoms, 16 k-points, 6 steps) on 16 vCPUs, summing to 4.2 min.", "Our DFT code, r²SCAN single point, 7 runs: from 34 s (12 atoms, 819 k-points) to 2.2 min (24 atoms, 91 k-points, cell with vacuum) on 16 vCPUs (AMD EPYC), summing to 8.3 min.", "Our DFT code, r²SCAN single point with band energies (60 atoms, 30 k-points, bands at 14 k-points, cell with vacuum): 1.9 min on 16 vCPUs (AMD EPYC).", "Together these used 5.6 vCPU-hours.", "These runs were for 4 cuts of its faces together."]}}